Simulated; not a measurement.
{"material": "amorphous SiO₂/largely crystalline HfO₂ with an oxide layer of 75% Lu and 25% Ga", "family": "dipole layers between amorphous silica and largely crystalline hafnia", "design": {"dopant": "Ga", "codopant": "Lu", "share": 75}, "added_cations_1e14_per_cm2": {"Ga": 1.81, "Lu": 5.44}, "method": "Learned potentials made this structure. NEP89 quenched the two films, and PET-MAD relaxed them, and then, with every mass set to 25 u, melted the middle of the stack at 5000 K, held it at 3200 K for 4.5 ps, cooled it to 1400 K in 9 ps and then to 100 K, and relaxed it. r²SCAN at 500 eV (PAW, Γ point, dipole correction) then relaxed it for up to 12 steps, towards 0.12 eV/Å. Atoms tagged 0 stayed where the potentials put them, and those tagged 2 moved as one body. The undoped stacks' and crystalline oxides' values were calculated beforehand in the DFT code, with the same PAW files. A threshold shift is the vacuum step of a blank, which is the same stack with a layer of HfO₂, less this stack's.", "check_against_measurements": "This method missed its check: for six elements, differences between mean shifts were 0.32 V off, where 0.25 was allowed and predicting no change gives 0.44. That supports a large change's direction, and not its size. The other quantities are unchecked. No measured shift was compared for Ga. No measured shift was compared for Lu.", "limits": "There is no silicon channel, gate metal or fixed charge, and the layer was put at the interface by hand. The potentials have no explicit long-range electrostatics. PET-MAD's energies favour large dipoles more than r²SCAN's do, so it probably exaggerates differences between layers. The slab's free faces can set its gap. The melt's height is fixed by an assumed volume for each oxide, which the added thickness mostly repeats.", "note": "This is one small glass. Its step scatters from glass to glass by 0.6 to 1.2 V, depending on the layer, so only the mean of many is a prediction. A state's shares are as the DFT code divides it among the atoms, and another division would give other shares.", "zero_of_the_shifts": "The blank only adds HfO₂ to HfO₂, which should shift nothing, yet its vacuum step lies 0.26 ± 0.05 V from that of the stack with no layer, for an unknown cause. So the zero of these shifts is unsure by about that much, and those from the blank were mostly more negative than the measured ones. This layer's mean shift is negative from the blank and positive from the stack with no layer, so the calculation doesn't show which way it moves a threshold.", "threshold_shift_of_all_cells_V": {"mean": -0.138, "standard_error": 0.07, "cells": 128, "mean_from_the_stack_with_no_layer": 0.127}, "r2SCAN": {"vacuum_step_hafnia_less_silica_eV": -1.797, "slab_gap_eV": 4.307, "highest_filled_state_shares": {"O": 0.91, "Si": 0.02, "Hf": 0.0, "Lu": 0.07, "Ga": 0.0}, "lowest_empty_state_shares": {"O": 0.4, "Si": 0.0, "Hf": 0.6, "Lu": 0.0, "Ga": 0.0}, "threshold_shift_V": 0.383, "largest_force_left_eV_per_angstrom": 0.115, "dopants": {"Ga": {"effective_coordination_number": 3.95, "oxygen_bond_angstrom": 1.838, "share_of_its_oxygens_on_Si": 0.57, "share_of_its_oxygens_on_Hf": 0.14}, "Lu": {"effective_coordination_number": 4.84, "oxygen_bond_angstrom": 2.218, "share_of_its_oxygens_on_Si": 0.57, "share_of_its_oxygens_on_Hf": 0.39}}, "Si_O_Si_bridges": 37, "oxygens_on_one_Si": 23, "O_O_bonds": 0}, "structure_from_the_learned_potentials": {"cell_angstrom": [10.5, 10.5, 29.0], "elements": "O O O O O Si Si O Si Si Si O Si Si O O O Si O Si Si O O Si Si Si O O O O O Si O O O O O O O O Si O O O Si O O O O O O O O Si O O O Si Si O Si Si Si O Si O Si O O O O O Hf O O O Hf O Hf O O O O O O O Hf O O O Hf Hf O O O O Hf O O O O O O Hf Hf O Hf O Hf O O Hf O O Hf Hf O O Hf O Hf O Hf O Hf O Hf O O Hf O Hf O O Hf O O O O O O O Hf Hf Lu Ga O O Ga O O O O O O O Lu Lu Lu O O Lu Lu O", "tags": "10101100000011110010110100110001001100111010000101011100101101001011011021122222121211221221222121211111111222211122211221121112221212122121121111111111111111111111", "positions_angstrom": [[0.574, 9.962, 14.511], [6.463, 9.793, 5.328], [7.513, 8.551, 12.337], [7.145, 3.904, 5.709], [0.283, 7.392, 13.923], [9.498, 0.692, 9.127], [5.062, 9.721, 6.166], [4.737, 3.018, 6.252], [2.286, 0.317, 6.246], [1.471, 7.931, 7.514], [6.609, 5.971, 8.601], [3.157, 4.156, 7.982], [0.085, 8.517, 15.037], [8.291, 7.358, 16.413], [1.444, 8.216, 9.134], [0.751, 8.285, 16.496], [5.326, 6.929, 8.226], [5.747, 4.28, 6.444], [6.698, 7.78, 16.807], [3.699, 2.698, 7.442], [1.433, 9.552, 10.099], [2.192, 5.476, 10.377], [3.79, 0.089, 5.61], [4.349, 1.13, 15.27], [8.681, 3.822, 6.277], [6.807, 9.943, 8.595], [10.384, 10.082, 9.925], [2.545, 0.21, 9.726], [4.597, 8.189, 6.056], [6.177, 4.528, 7.994], [0.676, 4.201, 8.621], [3.44, 1.587, 9.876], [8.748, 3.639, 7.896], [8.982, 10.395, 5.389], [8.933, 8.466, 15.307], [6.813, 6.027, 10.164], [1.889, 9.407, 6.957], [8.011, 6.479, 7.88], [9.965, 2.074, 9.785], [7.865, 0.602, 9.15], [2.16, 4.275, 9.321], [4.516, 2.015, 8.66], [6.124, 3.051, 12.496], [9.978, 0.842, 7.605], [9.97, 1.032, 5.989], [5.452, 10.163, 7.705], [8.366, 7.775, 5.566], [2.42, 2.829, 10.067], [2.732, 6.909, 7.262], [1.78, 8.95, 11.588], [0.962, 0.732, 5.381], [4.328, 1.446, 11.194], [6.66, 0.556, 11.978], [0.03, 1.014, 14.473], [9.45, 2.54, 5.63], [2.49, 1.681, 7.119], [7.651, 5.298, 12.722], [7.912, 9.303, 5.907], [6.401, 9.434, 11.618], [6.393, 9.233, 9.978], [9.066, 6.73, 6.621], [3.308, 5.966, 14.415], [4.341, 6.862, 6.917], [4.889, 5.607, 6.012], [5.454, 1.585, 12.326], [9.337, 5.275, 5.939], [9.77, 3.567, 9.177], [4.92, 9.124, 12.16], [0.046, 7.358, 6.951], [9.604, 6.169, 16.67], [9.131, 4.141, 10.568], [7.828, 9.237, 7.541], [9.543, 9.423, 22.132], [4.226, 4.168, 17.884], [4.888, 5.46, 14.585], [0.156, 0.673, 21.853], [6.875, 7.672, 23.223], [5.723, 2.422, 23.662], [4.284, 2.421, 22.143], [2.915, 9.414, 23.605], [9.352, 9.409, 20.021], [0.471, 5.923, 23.668], [4.365, 0.776, 18.118], [5.724, 5.926, 23.662], [5.684, 1.569, 16.109], [9.381, 2.381, 19.956], [6.875, 4.173, 23.228], [2.914, 5.917, 23.616], [1.232, 8.073, 19.018], [0.157, 4.171, 21.856], [9.54, 2.423, 22.135], [3.048, 7.559, 19.542], [2.878, 0.671, 21.657], [5.404, 4.171, 21.847], [2.915, 2.413, 23.621], [2.364, 4.787, 13.796], [9.542, 5.923, 22.131], [4.161, 2.476, 20.012], [0.472, 2.42, 23.672], [7.356, 3.539, 14.7], [9.245, 0.589, 17.977], [1.05, 4.184, 16.673], [9.248, 3.687, 17.798], [5.44, 2.573, 17.837], [1.154, 6.147, 17.074], [4.098, 5.889, 20.103], [10.49, 9.33, 18.251], [5.405, 7.669, 21.837], [4.286, 5.919, 22.142], [2.881, 7.659, 21.657], [8.162, 2.426, 23.6], [8.688, 4.4, 15.915], [6.798, 9.514, 19.16], [1.317, 0.347, 18.421], [1.623, 7.668, 23.242], [1.622, 4.168, 23.248], [8.131, 4.173, 21.643], [8.861, 8.067, 17.875], [1.568, 3.29, 14.901], [8.131, 0.677, 21.643], [6.872, 0.673, 23.226], [9.123, 5.912, 19.969], [2.964, 0.821, 19.506], [8.162, 9.423, 23.593], [3.03, 4.196, 19.528], [1.713, 2.682, 19.179], [8.018, 0.637, 19.56], [2.879, 4.16, 21.664], [0.472, 9.42, 23.669], [4.288, 9.419, 22.134], [6.865, 2.296, 19.23], [1.624, 0.669, 23.244], [4.061, 10.02, 15.482], [0.159, 7.673, 21.848], [8.04, 4.253, 19.331], [5.724, 9.423, 23.656], [8.163, 5.926, 23.595], [0.25, 1.722, 15.982], [8.133, 7.67, 21.641], [4.234, 7.66, 17.93], [6.85, 4.164, 17.385], [5.402, 0.673, 21.841], [0.115, 2.192, 18.032], [7.836, 7.642, 19.564], [5.272, 9.394, 17.402], [8.347, 5.708, 10.987], [1.137, 1.826, 13.602], [7.728, 6.168, 15.305], [6.198, 4.555, 13.668], [3.071, 7.257, 13.454], [3.743, 9.448, 19.996], [3.19, 2.235, 15.559], [4.585, 1.112, 13.634], [6.748, 6.044, 19.1], [9.758, 6.69, 11.59], [2.819, 6.268, 15.944], [8.594, 7.185, 13.369], [5.478, 5.941, 17.267], [8.573, 3.004, 12.971], [1.897, 5.714, 18.832], [9.08, 1.194, 13.862], [1.376, 6.762, 11.871], [3.311, 9.382, 13.27], [9.951, 3.97, 14.398]]}, "structure_after_r2SCAN": {"cell_angstrom": [10.5, 10.5, 29.0], "elements": "O O O O O Si Si O Si Si Si O Si Si O O O Si O Si Si O O Si Si Si O O O O O Si O O O O O O O O Si O O O Si O O O O O O O O Si O O O Si Si O Si Si Si O Si O Si O O O O O Hf O O O Hf O Hf O O O O O O O Hf O O O Hf Hf O O O O Hf O O O O O O Hf Hf O Hf O Hf O O Hf O O Hf Hf O O Hf O Hf O Hf O Hf O Hf O O Hf O Hf O O Hf O O O O O O O Hf Hf Lu Ga O O Ga O O O O O O O Lu Lu Lu O O Lu Lu O", "tags": "10101100000011110010110100110001001100111010000101011100101101001011011021122222121211221221222121211111111222211122211221121112221212122121121111111111111111111111", "positions_angstrom": [[0.843, 9.945, 14.288], [6.463, 9.793, 5.328], [7.666, 8.662, 12.257], [7.145, 3.904, 5.709], [0.497, 7.354, 13.77], [9.474, 0.698, 9.119], [5.062, 9.721, 6.166], [4.737, 3.018, 6.252], [2.286, 0.317, 6.246], [1.471, 7.931, 7.514], [6.609, 5.971, 8.601], [3.157, 4.156, 7.982], [0.336, 8.518, 14.85], [8.51, 7.448, 16.204], [1.439, 8.227, 9.136], [1.016, 8.289, 16.307], [5.326, 6.929, 8.226], [5.747, 4.28, 6.444], [6.963, 7.984, 16.618], [3.699, 2.698, 7.442], [1.426, 9.602, 10.05], [2.262, 5.497, 10.301], [3.79, 0.089, 5.61], [4.595, 1.26, 15.125], [8.681, 3.822, 6.277], [6.807, 9.943, 8.595], [10.366, 10.094, 9.91], [2.51, 0.244, 9.609], [4.597, 8.189, 6.056], [6.177, 4.528, 7.994], [0.676, 4.201, 8.621], [3.428, 1.584, 9.847], [8.748, 3.639, 7.896], [8.982, 10.395, 5.389], [9.183, 8.532, 15.096], [6.837, 6.027, 10.158], [1.889, 9.407, 6.957], [8.011, 6.479, 7.88], [9.919, 2.083, 9.807], [7.846, 0.627, 9.122], [2.172, 4.267, 9.302], [4.516, 2.015, 8.66], [6.19, 3.174, 12.096], [9.978, 0.842, 7.605], [9.97, 1.032, 5.989], [5.452, 10.163, 7.705], [8.366, 7.775, 5.566], [2.43, 2.838, 10.078], [2.732, 6.909, 7.262], [1.844, 9.062, 11.529], [0.962, 0.732, 5.381], [4.324, 1.343, 11.144], [6.777, 0.645, 11.799], [0.324, 1.013, 14.152], [9.45, 2.54, 5.63], [2.49, 1.681, 7.119], [7.822, 5.42, 12.578], [7.912, 9.303, 5.907], [6.509, 9.509, 11.574], [6.427, 9.198, 9.958], [9.066, 6.73, 6.621], [3.504, 6.001, 14.12], [4.341, 6.862, 6.917], [4.889, 5.607, 6.012], [5.569, 1.677, 12.123], [9.337, 5.275, 5.939], [9.781, 3.564, 9.155], [5.067, 9.209, 12.194], [0.046, 7.358, 6.951], [9.802, 6.198, 16.317], [9.191, 4.201, 10.537], [7.828, 9.237, 7.541], [9.774, 9.569, 21.794], [4.44, 4.363, 17.576], [5.088, 5.525, 14.292], [0.386, 0.819, 21.514], [7.105, 7.818, 22.885], [5.954, 2.569, 23.324], [4.514, 2.567, 21.804], [3.146, 9.56, 23.267], [9.551, 9.577, 19.705], [0.702, 6.069, 23.33], [4.539, 0.939, 17.83], [5.954, 6.072, 23.324], [5.953, 1.655, 15.944], [9.639, 2.496, 19.624], [7.106, 4.319, 22.89], [3.144, 6.064, 23.278], [1.497, 8.48, 19.023], [0.387, 4.317, 21.518], [9.771, 2.569, 21.797], [3.288, 7.733, 19.205], [3.108, 0.817, 21.319], [5.634, 4.317, 21.508], [3.145, 2.559, 23.283], [2.562, 4.81, 13.532], [9.772, 6.069, 21.793], [4.38, 2.662, 19.656], [0.702, 2.566, 23.334], [7.506, 3.544, 14.349], [9.482, 0.709, 17.651], [1.322, 4.102, 16.471], [9.432, 3.79, 17.462], [5.625, 2.731, 17.62], [1.344, 6.088, 16.693], [4.29, 6.034, 19.781], [10.745, 9.468, 17.995], [5.635, 7.815, 21.499], [4.517, 6.065, 21.804], [3.112, 7.805, 21.318], [8.393, 2.573, 23.262], [8.766, 4.451, 15.616], [7.032, 9.664, 18.875], [1.551, 0.53, 18.03], [1.854, 7.814, 22.903], [1.852, 4.314, 22.91], [8.362, 4.319, 21.305], [9.17, 8.099, 17.632], [1.811, 3.283, 14.636], [8.362, 0.823, 21.305], [7.102, 0.82, 22.888], [9.344, 6.04, 19.652], [3.146, 0.976, 19.186], [8.393, 9.57, 23.255], [3.216, 4.38, 19.178], [1.918, 2.825, 18.924], [8.266, 0.79, 19.228], [3.109, 4.307, 21.326], [0.703, 9.567, 23.331], [4.519, 9.565, 21.796], [7.096, 2.468, 18.966], [1.854, 0.815, 22.906], [4.24, 10.161, 15.303], [0.39, 7.82, 21.509], [8.258, 4.401, 19.005], [5.954, 9.569, 23.317], [8.394, 6.073, 23.257], [0.464, 1.762, 15.632], [8.364, 7.817, 21.302], [4.452, 7.753, 17.57], [7.034, 4.258, 17.035], [5.632, 0.819, 21.502], [0.362, 2.331, 17.704], [8.027, 7.768, 19.241], [5.474, 9.538, 17.217], [8.461, 5.832, 10.836], [1.55, 1.747, 13.365], [7.784, 6.263, 15.169], [6.34, 4.572, 13.328], [3.235, 7.326, 13.231], [4.072, 9.598, 19.635], [3.445, 2.376, 15.428], [4.835, 1.319, 13.52], [6.993, 6.147, 18.728], [9.875, 6.817, 11.398], [3.041, 6.264, 15.66], [8.76, 7.269, 13.21], [5.709, 6.074, 16.787], [8.812, 3.064, 12.659], [2.067, 5.964, 18.491], [9.44, 1.222, 13.414], [1.506, 6.87, 11.71], [3.395, 9.509, 13.202], [10.142, 3.988, 14.156]]}, "run_times": ["melt and quench of 2 cells with the learned potential PET-MAD, 64 runs (164 atoms): 2,304 to 6,166 s each on 4 vCPUs (AMD EPYC, Intel Xeon).", "r²SCAN relaxation, 128 runs (164 atoms): 111 to 1,505 s each on 16 vCPUs (AMD EPYC, Intel Xeon).", "HSE06 single point, 4 runs (164 atoms): 470 to 1,416 s each on 16 vCPUs (AMD EPYC, Intel Xeon)."]}